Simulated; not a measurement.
{"material": "In₀.₁₂₅Al₀.₈₇₅N/Al₀.₄₃₇₅Ga₀.₅₆₂₅N on AlN(0001)", "family": "junctions of wurtzite nitrides and oxides", "design": {"substrate": "AlN", "face": "0001", "first": "In0.125Al0.875N", "second": "Al0.4375Ga0.5625N"}, "junction": "In₀.₁₂₅Al₀.₈₇₅N/Al₀.₄₃₇₅Ga₀.₅₆₂₅N on AlN(0001)", "substrate": "AlN", "face": "0001", "method": "VASP. Each layer is strained to the substrate's lattice and relaxed in r²SCAN+rVV10. Its band edges are HSE06's, plus the shift that spin–orbit coupling gives the valence edge in r²SCAN. A superlattice of the two, relaxed in r²SCAN, lines them up. An alloy's conduction edge is the centre of its lowest unfolded valley.", "check_against_measurements": {"summary": "Against ten measured wurtzite junctions, all with GaN or ZnO as one side, changes in the barrier for holes were worse than predicting none. That comes from ScAlN on GaN, which missed a second-hand value (Jin et al., 2020, as quoted by Lonergan et al., 2026) by 0.79 eV. Our DFT code gives the same barrier within 0.01, and the cause is unchecked. Scandium was left out of these rules after that was seen. The other nine missed by 0.07 on average, where their measured barriers average only 0.11 and none is over 0.25, so they miss the bar too. Of four barriers for electrons, two came out at about half the measured value, and one at over twice it. Larger barriers are unchecked, and the gaps weren't scored.", "properties": {"barrier for electrons": {"bar": "missed, with only four measured junctions against the six needed, which were 0.18 eV off on barriers that average 0.33", "least_change_taken_as_resolved": "0.35 eV"}, "barrier for holes": {"bar": "missed, with an error in a change of 0.25 eV, or 0.09 without one junction with scandium, where predicting no change has 0.17 and the bar is half of that", "least_change_taken_as_resolved": "0.35 eV"}}, "failed": {"barrier for holes, counting one junction with scandium, which was then left out of the family": "an error in a change of 0.25 eV, against a bar of 0.09 and 0.17 for predicting no change"}}, "limits": "The atoms are at rest and the interfaces abrupt. Each layer is taken as coherent and uniform, whether or not it could be grown so. This method's gaps are mostly too small, by up to about 0.3 eV in cubic III–V compounds, 0.5 in cubic II–VI ones and 0.9 in ZnO, so it can close a narrow gap that is really open. On this polar face the layers' polarisation gives them fields. The barriers are the steps at the interfaces, without those. An alloy's small cell can split its top valence bands without any strain, which lifts its valence edge. The small cell also mixes the valleys, so the conduction edge can lie 0.3 eV above the cell's lowest level, and is then uncertain by about 0.1. The line-up is the mean over two cuts of the alloy's cell, of which the first is shown.", "definition": "A barrier is the step in energy that a carrier meets in passing from the first layer into the second, as the mean of the superlattice's two interfaces. For electrons it is the second layer's conduction edge less the first's, and for holes the first layer's valence edge less the second's.", "barriers_eV": {"HSE06": {"electrons": -0.054, "holes": -0.143}, "HSE06 with spin–orbit coupling": {"electrons": -0.054, "holes": -0.143}}, "alignment_as_calculated": "of type I, with both carriers in the second layer, though its smaller barrier is near enough to zero for the method's error to change the type", "fields_along_0001_in_the_superlattices_layers_MV_per_cm": [1.2, -0.8], "first_layer": {"material": "In0.125Al0.875N", "cell": "one special quasirandom structure of 32 atoms", "unstrained_a_by_Vegards_law_A": 3.157, "mean_strain_in_plane_percent": -1.74, "strain_along_growth_axis_percent": 1.14, "mean_tensile_stress_in_plane_GPa": -8.2, "mean_bond_lengths_A": {"Al–N": 1.885, "In–N": 2.076}, "band_gap_eV": {"HSE06": 4.462, "HSE06 with spin–orbit coupling": 4.462}, "HSE06_valleys_above_conduction_edge_eV": {"Γ": [0.0], "U": [1.21, 1.26, 1.21], "K": [1.4], "M": [2.06, 2.16, 2.06]}, "r2SCAN_splitting_of_top_two_valence_bands_by_strain_and_the_cells_low_symmetry_eV": 0.077, "structure_before_relaxing": {"cell_A": [[6.204, 0.0, 0.0], [-3.102, 5.373, 0.0], [0.0, 0.0, 10.233]], "symbols": ["In", "N", "Al", "N", "Al", "N", "Al", "N", "Al", "N", "In", "N", "Al", "N", "Al", "N", "Al", "N", "Al", "N", "Al", "N", "Al", "N", "Al", "N", "Al", "N", "Al", "N", "Al", "N"], "positions_A": [[-0.0, 1.791, 1.279], [-0.0, 1.791, 3.198], [1.551, 0.895, 3.838], [1.551, 0.895, 0.64], [-0.0, 1.791, 6.396], [-0.0, 1.791, 8.315], [1.551, 0.895, 8.954], [1.551, 0.895, 5.756], [-1.551, 4.477, 1.279], [-1.551, 4.477, 3.198], [-0.0, 3.582, 3.838], [-0.0, 3.582, 0.64], [-1.551, 4.477, 6.396], [-1.551, 4.477, 8.315], [-0.0, 3.582, 8.954], [-0.0, 3.582, 5.756], [3.102, 1.791, 1.279], [3.102, 1.791, 3.198], [4.653, 0.895, 3.838], [4.653, 0.895, 0.64], [3.102, 1.791, 6.396], [3.102, 1.791, 8.315], [4.653, 0.895, 8.954], [4.653, 0.895, 5.756], [1.551, 4.477, 1.279], [1.551, 4.477, 3.198], [3.102, 3.582, 3.838], [3.102, 3.582, 0.64], [1.551, 4.477, 6.396], [1.551, 4.477, 8.315], [3.102, 3.582, 8.954], [3.102, 3.582, 5.756]]}, "structure_after_relaxing": {"cell_A": [[6.204, 0.0, 0.0], [-3.102, 5.373, 0.0], [0.0, 0.0, 10.241]], "symbols": ["In", "N", "Al", "N", "Al", "N", "Al", "N", "Al", "N", "In", "N", "Al", "N", "Al", "N", "Al", "N", "Al", "N", "Al", "N", "Al", "N", "Al", "N", "Al", "N", "Al", "N", "Al", "N"], "positions_A": [[-0.0, 1.782, 1.286], [-0.0, 1.664, 3.379], [1.564, 0.88, 3.88], [1.681, 0.839, 0.543], [0.0, 1.753, 6.446], [-0.0, 1.773, 8.353], [1.572, 0.89, 8.92], [1.561, 0.873, 5.794], [-1.556, 4.494, 1.21], [-1.668, 4.561, 3.104], [0.0, 3.639, 3.927], [0.0, 3.721, 0.556], [-1.578, 4.474, 6.457], [-1.576, 4.475, 8.335], [0.0, 3.596, 8.904], [0.0, 3.576, 6.029], [3.102, 1.781, 1.258], [3.102, 1.789, 3.208], [4.64, 0.88, 3.88], [4.523, 0.839, 0.543], [3.102, 1.793, 6.39], [3.102, 1.802, 8.282], [4.632, 0.89, 8.92], [4.643, 0.873, 5.794], [1.556, 4.494, 1.21], [1.668, 4.561, 3.104], [3.102, 3.6, 3.799], [3.102, 3.569, 0.624], [1.578, 4.474, 6.457], [1.576, 4.475, 8.335], [3.102, 3.57, 8.959], [3.102, 3.583, 5.736]]}}, "second_layer": {"material": "Al0.4375Ga0.5625N", "cell": "one special quasirandom structure of 32 atoms", "unstrained_a_by_Vegards_law_A": 3.147, "mean_strain_in_plane_percent": -1.43, "strain_along_growth_axis_percent": 0.86, "mean_tensile_stress_in_plane_GPa": -6.8, "mean_bond_lengths_A": {"Al–N": 1.88, "Ga–N": 1.931}, "band_gap_eV": {"HSE06": 4.265, "HSE06 with spin–orbit coupling": 4.265}, "HSE06_valleys_above_conduction_edge_eV": {"Γ": [0.0], "U": [1.43, 1.43, 1.43], "K": [1.84], "M": [2.42, 2.45, 2.43]}, "r2SCAN_splitting_of_top_two_valence_bands_by_strain_and_the_cells_low_symmetry_eV": 0.019, "structure_before_relaxing": {"cell_A": [[6.204, 0.0, 0.0], [-3.102, 5.373, 0.0], [0.0, 0.0, 10.266]], "symbols": ["Al", "N", "Al", "N", "Ga", "N", "Ga", "N", "Al", "N", "Al", "N", "Ga", "N", "Ga", "N", "Ga", "N", "Ga", "N", "Al", "N", "Ga", "N", "Ga", "N", "Al", "N", "Ga", "N", "Al", "N"], "positions_A": [[-0.0, 1.791, 1.283], [-0.0, 1.791, 3.208], [1.551, 0.895, 3.85], [1.551, 0.895, 0.642], [-0.0, 1.791, 6.416], [-0.0, 1.791, 8.341], [1.551, 0.895, 8.983], [1.551, 0.895, 5.775], [-1.551, 4.477, 1.283], [-1.551, 4.477, 3.208], [-0.0, 3.582, 3.85], [-0.0, 3.582, 0.642], [-1.551, 4.477, 6.416], [-1.551, 4.477, 8.341], [-0.0, 3.582, 8.983], [-0.0, 3.582, 5.775], [3.102, 1.791, 1.283], [3.102, 1.791, 3.208], [4.653, 0.895, 3.85], [4.653, 0.895, 0.642], [3.102, 1.791, 6.416], [3.102, 1.791, 8.341], [4.653, 0.895, 8.983], [4.653, 0.895, 5.775], [1.551, 4.477, 1.283], [1.551, 4.477, 3.208], [3.102, 3.582, 3.85], [3.102, 3.582, 0.642], [1.551, 4.477, 6.416], [1.551, 4.477, 8.341], [3.102, 3.582, 8.983], [3.102, 3.582, 5.775]]}, "structure_after_relaxing": {"cell_A": [[6.204, 0.0, 0.0], [-3.102, 5.373, 0.0], [0.0, 0.0, 10.266]], "symbols": ["Al", "N", "Al", "N", "Ga", "N", "Ga", "N", "Al", "N", "Al", "N", "Ga", "N", "Ga", "N", "Ga", "N", "Ga", "N", "Al", "N", "Ga", "N", "Ga", "N", "Al", "N", "Ga", "N", "Al", "N"], "positions_A": [[0.005, 1.791, 1.303], [0.034, 1.807, 3.194], [1.549, 0.892, 3.833], [1.519, 0.875, 0.686], [0.009, 1.795, 6.4], [0.004, 1.795, 8.335], [1.555, 0.895, 8.999], [1.586, 0.912, 5.727], [-1.558, 4.476, 1.301], [-1.557, 4.477, 3.206], [-0.006, 3.58, 3.819], [-0.035, 3.564, 0.699], [-1.551, 4.477, 6.401], [-1.583, 4.459, 8.347], [-0.006, 3.583, 9.014], [-0.003, 3.583, 5.703], [3.1, 1.8, 1.299], [3.069, 1.814, 3.239], [4.655, 0.899, 3.855], [4.686, 0.917, 0.667], [3.093, 1.796, 6.402], [3.094, 1.831, 8.302], [4.646, 0.901, 8.983], [4.619, 0.913, 5.798], [1.562, 4.473, 1.297], [1.558, 4.439, 3.243], [3.109, 3.583, 3.849], [3.141, 3.601, 0.603], [1.551, 4.466, 6.41], [1.579, 4.454, 8.363], [3.105, 3.577, 8.979], [3.104, 3.543, 5.734]]}}, "superlattice_before_relaxing": {"cell_A": [[6.204, 0.0, 0.0], [-3.102, 5.373, 0.0], [0.0, 0.0, 30.761]], "symbols": ["In", "N", "Al", "N", "Al", "N", "Al", "N", "Al", "N", "In", "N", "Al", "N", "Al", "N", "Al", "N", "Al", "N", "Al", "N", "Al", "N", "Al", "N", "Al", "N", "Al", "N", "Al", "N", "In", "N", "Al", "N", "Al", "N", "In", "N", "Al", "N", "Al", "N", "Al", "N", "Al", "N", "Al", "N", "Al", "N", "Ga", "N", "Ga", "N", "Al", "N", "Al", "N", "Ga", "N", "Ga", "N", "Ga", "N", "Ga", "N", "Al", "N", "Ga", "N", "Ga", "N", "Al", "N", "Ga", "N", "Al", "N", "Al", "N", "Al", "N", "Al", "N", "Al", "N", "Ga", "N", "Ga", "N", "Ga", "N", "Al", "N"], "positions_A": [[0.0, 1.782, 1.286], [0.0, 1.664, 3.379], [1.564, 0.88, 3.88], [1.681, 0.839, 0.543], [-0.0, 1.753, 6.446], [-0.0, 1.773, 8.353], [1.572, 0.89, 8.92], [1.561, 0.873, 5.794], [-1.556, 4.494, 1.21], [-1.668, 4.561, 3.104], [-0.0, 3.639, 3.927], [-0.0, 3.721, 0.556], [-1.578, 4.474, 6.457], [-1.576, 4.475, 8.335], [0.0, 3.596, 8.904], [-0.0, 3.576, 6.029], [3.102, 1.781, 1.258], [3.102, 1.789, 3.208], [4.64, 0.88, 3.88], [4.523, 0.839, 0.543], [3.102, 1.793, 6.39], [3.102, 1.802, 8.282], [4.632, 0.89, 8.92], [4.643, 0.873, 5.794], [1.556, 4.494, 1.21], [1.668, 4.561, 3.104], [3.102, 3.6, 3.799], [3.102, 3.569, 0.624], [1.578, 4.474, 6.457], [1.576, 4.475, 8.335], [3.102, 3.57, 8.959], [3.102, 3.583, 5.736], [0.0, 1.782, 11.527], [0.0, 1.664, 13.62], [1.564, 0.88, 14.121], [1.681, 0.839, 10.785], [-1.556, 4.494, 11.451], [-1.668, 4.561, 13.345], [-0.0, 3.639, 14.168], [-0.0, 3.721, 10.798], [3.102, 1.781, 11.499], [3.102, 1.789, 13.449], [4.64, 0.88, 14.121], [4.523, 0.839, 10.785], [1.556, 4.494, 11.451], [1.668, 4.561, 13.345], [3.102, 3.6, 14.04], [3.102, 3.569, 10.865], [0.005, 1.791, 16.665], [0.034, 1.807, 18.556], [1.549, 0.892, 19.195], [1.519, 0.875, 16.048], [0.009, 1.795, 21.762], [0.004, 1.795, 23.697], [1.555, 0.895, 24.361], [1.586, 0.912, 21.089], [-1.558, 4.476, 16.663], [-1.557, 4.477, 18.568], [-0.006, 3.58, 19.181], [-0.035, 3.564, 16.061], [-1.551, 4.477, 21.763], [-1.583, 4.459, 23.709], [-0.006, 3.583, 24.376], [-0.003, 3.583, 21.065], [3.1, 1.8, 16.661], [3.069, 1.814, 18.601], [4.655, 0.899, 19.217], [4.686, 0.917, 16.029], [3.093, 1.796, 21.764], [3.094, 1.831, 23.664], [4.646, 0.901, 24.345], [4.619, 0.913, 21.16], [1.562, 4.473, 16.659], [1.558, 4.439, 18.605], [3.109, 3.583, 19.211], [3.141, 3.601, 15.965], [1.551, 4.466, 21.772], [1.579, 4.454, 23.725], [3.105, 3.577, 24.341], [3.104, 3.543, 21.096], [0.005, 1.791, 26.931], [0.034, 1.807, 28.822], [1.549, 0.892, 29.461], [1.519, 0.875, 26.314], [-1.558, 4.476, 26.929], [-1.557, 4.477, 28.834], [-0.006, 3.58, 29.447], [-0.035, 3.564, 26.327], [3.1, 1.8, 26.927], [3.069, 1.814, 28.867], [4.655, 0.899, 29.483], [4.686, 0.917, 26.295], [1.562, 4.473, 26.925], [1.558, 4.439, 28.871], [3.109, 3.583, 29.477], [3.141, 3.601, 26.231]]}, "superlattice_after_relaxing": {"cell_A": [[6.204, 0.0, 0.0], [-3.102, 5.373, 0.0], [0.0, 0.0, 30.761]], "symbols": ["In", "N", "Al", "N", "Al", "N", "Al", "N", "Al", "N", "In", "N", "Al", "N", "Al", "N", "Al", "N", "Al", "N", "Al", "N", "Al", "N", "Al", "N", "Al", "N", "Al", "N", "Al", "N", "In", "N", "Al", "N", "Al", "N", "In", "N", "Al", "N", "Al", "N", "Al", "N", "Al", "N", "Al", "N", "Al", "N", "Ga", "N", "Ga", "N", "Al", "N", "Al", "N", "Ga", "N", "Ga", "N", "Ga", "N", "Ga", "N", "Al", "N", "Ga", "N", "Ga", "N", "Al", "N", "Ga", "N", "Al", "N", "Al", "N", "Al", "N", "Al", "N", "Al", "N", "Ga", "N", "Ga", "N", "Ga", "N", "Al", "N"], "positions_A": [[0.014, 1.793, 1.304], [-0.0, 1.669, 3.391], [1.563, 0.885, 3.889], [1.678, 0.841, 0.537], [-0.001, 1.755, 6.444], [0.0, 1.775, 8.346], [1.573, 0.893, 8.911], [1.562, 0.875, 5.796], [-1.557, 4.503, 1.221], [-1.672, 4.568, 3.11], [-0.004, 3.645, 3.935], [-0.001, 3.73, 0.569], [-1.578, 4.477, 6.458], [-1.576, 4.478, 8.33], [0.001, 3.599, 8.894], [-0.0, 3.579, 6.031], [3.094, 1.792, 1.264], [3.096, 1.795, 3.212], [4.637, 0.884, 3.88], [4.53, 0.845, 0.61], [3.103, 1.795, 6.389], [3.103, 1.806, 8.276], [4.632, 0.893, 8.914], [4.642, 0.876, 5.791], [1.559, 4.494, 1.229], [1.667, 4.56, 3.116], [3.101, 3.604, 3.808], [3.105, 3.582, 0.624], [1.578, 4.478, 6.455], [1.578, 4.479, 8.328], [3.102, 3.573, 8.952], [3.103, 3.586, 5.738], [0.003, 1.787, 11.509], [0.003, 1.669, 13.594], [1.564, 0.879, 14.096], [1.683, 0.843, 10.769], [-1.553, 4.498, 11.431], [-1.666, 4.563, 13.317], [-0.003, 3.643, 14.153], [0.002, 3.725, 10.782], [3.103, 1.784, 11.483], [3.101, 1.79, 13.429], [4.642, 0.884, 14.091], [4.525, 0.842, 10.774], [1.556, 4.497, 11.437], [1.667, 4.561, 13.329], [3.107, 3.603, 14.011], [3.103, 3.572, 10.852], [0.004, 1.747, 16.673], [0.031, 1.776, 18.568], [1.548, 0.884, 19.213], [1.53, 0.848, 16.006], [0.008, 1.79, 21.764], [0.004, 1.793, 23.698], [1.552, 0.892, 24.36], [1.588, 0.907, 21.102], [-1.576, 4.476, 16.709], [-1.574, 4.473, 18.602], [-0.011, 3.563, 19.169], [-0.035, 3.556, 16.25], [-1.549, 4.469, 21.762], [-1.582, 4.457, 23.708], [-0.007, 3.58, 24.373], [-0.004, 3.573, 21.06], [3.1, 1.79, 16.645], [3.065, 1.806, 18.595], [4.649, 0.892, 19.234], [4.675, 0.892, 15.991], [3.092, 1.788, 21.778], [3.094, 1.826, 23.673], [4.648, 0.898, 24.346], [4.615, 0.908, 21.173], [1.584, 4.472, 16.708], [1.566, 4.433, 18.641], [3.106, 3.569, 19.236], [3.144, 3.601, 15.936], [1.546, 4.457, 21.773], [1.577, 4.452, 23.725], [3.105, 3.576, 24.333], [3.103, 3.531, 21.114], [0.006, 1.798, 26.936], [0.035, 1.821, 28.837], [1.566, 0.893, 29.431], [1.517, 0.878, 26.315], [-1.559, 4.476, 26.917], [-1.561, 4.478, 28.816], [-0.006, 3.607, 29.445], [-0.035, 3.565, 26.323], [3.101, 1.81, 26.909], [3.069, 1.832, 28.842], [4.639, 0.902, 29.453], [4.69, 0.921, 26.296], [1.565, 4.472, 26.913], [1.563, 4.44, 28.855], [3.11, 3.589, 29.475], [3.142, 3.607, 26.217]]}, "run_times": ["r²SCAN+rVV10 relaxation of a strained layer in VASP, 2 runs (32 atoms): 1,383 to 1,829 s each on 16 vCPUs (AMD EPYC, Intel Xeon).", "r²SCAN and HSE06 levels of a strained layer in VASP, 2 runs (32 atoms): 829 to 2,197 s each on 16 vCPUs (AMD EPYC).", "r²SCAN levels of a strained layer, without and with spin–orbit coupling, in VASP, 2 runs (32 atoms): 516 to 943 s each on 16 vCPUs (AMD EPYC, Intel Xeon).", "r²SCAN relaxation of the superlattice in VASP, 2 runs (96 atoms): 1,231 to 2,255 s each on 60 vCPUs (AMD EPYC)."]}